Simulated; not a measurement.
{"formula": "YAg2In", "space_group": "Fm-3m", "property": "optical response and colour of a metal", "method": {"name": "r²SCAN", "program": "dft", "known_error": "In our tests on 21 metals, its reflectance near 633 nm missed the measured one by 4 percentage points in the median, but by 19 to 28 in copper, TiN and AuAl₂, and in an earlier test by 38 in VN."}, "notes": ["The spectrum is that of independent particles, without local fields or spin–orbit coupling. The free electrons' damping isn't calculated, but taken as 0.1 eV. The transitions between bands are smeared by 0.1 eV, and their lifetimes, which would smooth peaks and dips, are left out.", "A reflectance is a flat surface's at normal incidence, and the colour is that of its mirror reflection in daylight. They and ε are means over polarisations. The film is free-standing and has that mean ε, and the sunlight is AM1.5G. The sphere is far smaller than the wavelength, and a value for a range is a mean over photon energy.", "r²SCAN puts the filled d bands of Ag too high, so any transitions from them begin too low, in a true metal by some tenths of an eV.", "The lowest plasmon is taken as the first energy at which ε₁ rises through zero with an ε₂ under 2, or under 5 if that zero is sharp. The strongest peak of energy loss can lie far higher. Over 8 eV ε₁ often grazes zero, so the plasmon can be many eV wide, and another zero could have counted. Its energy hasn't been tested against measurement."], "values": {"unscreened_plasma_energy_of_free_electrons_eV": 4.88, "lowest_plasmon_eV": 11.59, "interband_onset_eV": null, "reflectance_percent": {"450 nm": 50, "550 nm": 61, "633 nm": 57, "650 nm": 56}, "permittivity_at_633_nm": {"ε1": -0.5, "ε2": 24}, "interband_ε2": {"0.5 eV": 16, "0.75 eV": 12, "1 eV": 22, "1.25 eV": 23, "1.5 eV": 20, "2 eV": 24, "3 eV": 10, "5 eV": 7.6}, "plasmonic_quality_−ε1/ε2_at_633_nm": 0.02, "colour_CIELAB": {"L*": 81, "a*": -2, "b*": 8, "C*": 9}, "sunlight_absorbed_by_an_opaque_piece_percent": 43, "daylight_through_a_10_nm_film_percent": 24, "absorption_of_a_small_sphere_in_water_um2_per_um3": {"400 to 700 nm": 19, "700 to 1350 nm": 6.1}, "mean_interband_ε2_from_800_to_2500_nm": 19}, "structure": {"cell": {"a": 6.952}, "sites": [["Y", "4a", 0, 0, 0], ["Ag", "8c", 0.25, 0.25, 0.25], ["In", "4b", 0.5, 0.5, 0.5]], "relaxed_in": "r²SCAN", "starting_structure": "a measured one from the Crystallography Open Database"}, "ground_state": {"method": "r²SCAN", "program": "dft", "energy_above_hull_meV_per_atom": 0, "magnetic_order": "none"}, "notes_on_the_results": {"notes": ["The mean ε₁ first rises through zero at 0.95 eV, but with an ε₂ of 23 that is too damped to count as a plasmon. The lowest zero that is sharp, or has little loss, is the plasmon at 11.59 eV.", "Up to 8 eV, the mean ε₂ of the transitions between bands has a local peak of 24 at 1.9 eV. It is already over 1 at 0.3 eV, the lowest energy that is looked at, so no onset is given. A clear window, in which it stays under 1 just above the plasmon, is looked for only where the plasmon lies under 5 eV.", "The absorption of a small sphere of it in water has no strong, clear peak between 0.5 and 5 eV, but rises to 68 μm² per μm³ by 5 eV. The sphere's plasmon needs ε₁ near −3.5 and a small ε₂."]}, "run_times": {"this_property": ["r²SCAN single point with independent-particle optics (4 atoms, 9×9×9 k-mesh, 30 empty bands): 97 s on 4 vCPUs (Intel Xeon)."]}}